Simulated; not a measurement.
{"formula": "SrMg2Ga2N4", "space_group": "Cm", "property": "surface energy and band edges", "of": {"face": "(0 0 1)", "terminations": ["half a plane of Sr, with Ga at 1.05 Å beneath it as cut", "half a plane of Sr, with N at 0.84 Å beneath it as cut"]}, "method": {"name": "r²SCAN on a slab", "program": "dft"}, "notes": ["The cut leaves half of one plane on each side, and a face that ends in a whole plane can have very different values.", "The cut breaks 20.4 Sr–N (2.72 to 3.00 Å), 5.1 Ga–N (1.97 Å) and 5.1 Mg–N (2.27 Å) bonds per nm², for the two new faces together.", "The slab's two sides differ, so its energy and stress are their means, and any pair of numbers is in the order of the terminations.", "The slab is bare and stoichiometric. A learned potential (PET-OMat) chose its cut.", "The remaining notes are on the crystal's structure and ground state.", "The gap in r²SCAN is typically 20 to 30% too narrow, by our tests."], "caution": "Some of these results are doubtful; see the notes after them.", "structure": {"cell": {"a": 11.745, "b": 3.339, "c": 8.31, "beta": 134.86}, "sites": [["Sr", "2a", 0, 0, 0], ["Mg", "2a", 0.1823, 0, 0.5488], ["Mg", "2a", 0.6424, 0, 0.8178], ["Ga", "2a", 0.3727, 0, 0.1779], ["Ga", "2a", 0.8181, 0, 0.4563], ["N", "2a", 0.2605, 0, 0.8577], ["N", "2a", 0.4048, 0, 0.6373], ["N", "2a", 0.5976, 0, 0.3474], ["N", "2a", 0.785, 0, 0.1925]], "relaxed_in": "r²SCAN", "starting_structure": "a calculated one from the Materials Project", "slab": {"atoms": 72, "thickness_A": 23.6, "surface_cell": {"a": 6.11, "b": 6.68, "gamma": 74.1}}}, "values": {"mean_surface_energy_J_per_m2": null, "ionisation_energy_eV": null, "electron_affinity_eV": null}, "ground_state": {"method": "r²SCAN", "program": "dft", "energy_above_hull_meV_per_atom": 0, "magnetic_order": "none"}, "notes_on_the_results": {"notes": ["As cut, the slab has an electric field inside, from a polar cut or from charge that passes between its sides, and it wasn't relaxed. Another termination of this face needn't have one. Such a field tilts a slab's levels, and makes its energy depend on its thickness. So its figures are unreliable, and none is given as a value."], "on_the_method": {"known_error": "None applies, since it gives no value."}}, "run_times": {"this_property": ["The learned potential PET-OMat, first guess at the structure, which DFT may not use (9 atoms): 11 s on 4 vCPUs (AMD EPYC).", "The learned potential PET-OMat, screening and relaxations of candidate slabs, 5 runs (at most 128 atoms): from 41 s (1 face) to 6.5 min (15 faces) on 16 vCPUs, summing to 10 min.", "r²SCAN single point, 27 runs: from 17 s (18 atoms, 180 k-points) to 5.5 min (90 atoms, 63 k-points, cell with vacuum) on 16 vCPUs, summing to 36 min.", "r²SCAN single point, 7 runs: from 9 s (9 atoms, 108 k-points) to 21 s (18 atoms, 60 k-points) on 4 vCPUs (AMD EPYC), summing to 1.9 min.", "r²SCAN relaxation in a fixed cell, 4 runs (cell with vacuum): from 26 s (54 atoms, 6 k-points, 5 steps) to 83 s (90 atoms, 12 k-points, 6 steps) on 16 vCPUs (AMD EPYC), summing to 3.0 min.", "r²SCAN single point (9 atoms, 135 k-points): 9 s on 4 vCPUs (Intel Xeon).", "r²SCAN single point (18 atoms, 972 k-points): 74 s on 16 vCPUs (AMD EPYC).", "r²SCAN single point with band energies, 2 runs (90 atoms, bands at 20 k-points, cell with vacuum): 2.3 min (9 k-points) and 2.7 min (20 k-points) on 16 vCPUs (AMD EPYC).", "r²SCAN single point with band energies, 2 runs (9 atoms, bands at 1 k-point): 8 s (81 k-points) and 8 s (72 k-points) on 4 vCPUs (AMD EPYC).", "HSE06 single point with band energies (9 atoms, 81 k-points, bands at 1 k-point): 14 s on 16 vCPUs (AMD EPYC).", "HSE06 single point, 2 runs (cell with vacuum): 94 s (63 atoms, 4 k-points) and 2.6 min (54 atoms, 6 k-points) on 16 vCPUs (AMD EPYC).", "Together these used 16 vCPU-hours.", "These runs were for 8 cuts of its faces together."]}}